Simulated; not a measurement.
{"formula": "BPBr6", "space_group": "Pnma", "property": "spin–orbit splittings at the band edges", "method": {"name": "r²SCAN with spin–orbit coupling", "program": "dft", "known_error": "In our tests on 11 semiconductors with no atom heavier than tellurium, r²SCAN's split-off energies were typically 5% under the measured ones (in Carrier and Wei, arXiv:cond-mat/0403409), while its gaps are usually too narrow, and its spin splittings have had only one test against measurement (Sakano et al., arXiv:1205.3005)."}, "notes": ["The bands, and so the gap, were made self-consistent with spin–orbit coupling, with no atom moved.", "The crystal has an inversion, which with time reversal keeps every level twofold, so no band's spins are split.", "Coordinates of k are in the reciprocal axes of the conventional cell.", "The remaining notes are on the crystal's structure and ground state.", "In a crystal of molecules, the gap in r²SCAN+rVV10 was typically 35 to 45% narrower than by G₀W₀ in our tests."], "structure": {"cell": {"a": 12.113, "b": 11.001, "c": 6.985}, "sites": [["B", "4c", 0.1472, 0.25, 0.0715], ["P", "4c", 0.1025, 0.25, 0.7966], ["Br", "4c", 0.0035, 0.25, 0.2123], ["Br", "4c", 0.2417, 0.25, 0.6017], ["Br", "8d", 0.0045, 0.0906, 0.729], ["Br", "8d", 0.2343, 0.0983, 0.1048]], "relaxed_in": "r²SCAN+rVV10", "starting_structure": "a calculated one from the Materials Project"}, "values": {"r²SCAN_gap_without_the_coupling_eV": 3.1, "r²SCAN_gap_with_the_coupling_eV": 3.07, "valence_top_at": "near k = (0, 0, 0.42)", "conduction_bottom_at": "Γ", "valence_spin_splitting_meV": 0, "valence_spin_splitting_coefficient_α_eV_Å": 0, "conduction_spin_splitting_meV": 0, "conduction_spin_splitting_coefficient_α_eV_Å": 0}, "ground_state": {"method": "r²SCAN+rVV10", "program": "dft", "energy_above_hull_meV_per_atom": 0, "magnetic_order": "none"}, "notes_on_the_results": {"notes": ["Without the coupling, neither edge is a threefold level that lies clear of the other bands, so no split-off energy is given."]}, "run_times": {"this_property": ["r²SCAN single point (32 atoms, 12 k-points): 15 s on 4 vCPUs (AMD EPYC).", "r²SCAN single point (32 atoms, 54 k-points): 14 s on 16 vCPUs (AMD EPYC).", "r²SCAN single point with band energies, 2 runs (32 atoms, 12 k-points): 14 s (bands at 15 k-points) and 25 s (bands at 40 k-points) on 16 vCPUs.", "r²SCAN+SOC single point with band energies (32 atoms, 12 k-points, with a search for the band edges over many further k-points): 29 s on 16 vCPUs (AMD EPYC).", "Together these used 23 vCPU-minutes."]}}